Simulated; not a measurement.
{"formula": "GeS2", "space_group": "P4_2/nmc", "property": "point defect", "of": {"defect": "interstitial Ge"}, "method": {"name": "r²SCAN+rVV10 supercell at one k-point, searched from several starting structures in PBEsol, corrected for its size, and set against HSE06's band edges", "program": "VASP 6.6.1, with our DFT code for the band edges and the permittivity, and pydefect 0.10.1 for the correction"}, "notes": ["Charges from +4 to −2 were calculated, in a supercell of 48 atoms whose images lie 9.8 Å apart. There, at one mean-value k-point, away from Γ, VASP relaxed 30 defect structures with PBEsol, and then, with r²SCAN+rVV10, the best at each charge that the defect held. A relaxation stops, often at its first step in the second functional, once it is predicted to gain under 4 meV more in the first or 8 meV in the second, and that gain is counted. One that runs out of steps may have up to 50 meV left. The size correction (after Kumagai and Oba) uses a static permittivity of 5.2 to 10.1 by axis.", "Only the nearest neighbours are listed, so longer bonds may be left out.", "The remaining notes are on the crystal's structure and ground state.", "A real form can lie above another if it is made at high pressure or temperature. DFT can also misrank two forms, as r²SCAN puts rutile above anatase, and hcp Co above bcc.", "The gap in r²SCAN+rVV10 is typically 20 to 30% too narrow, by our tests."], "caution": "Some of these results are doubtful; see the notes after them.", "values": {"stable_charges": null, "transition_levels": null, "formation_energy_with_fermi_level_at_valence_band_top_eV": null, "formation_energy_with_fermi_level_in_mid_gap_eV": null}, "structure": {"origin_choice": 2, "cell": {"a": 3.476, "c": 11.006}, "sites": [["Ge", "2a", 0.75, 0.25, 0.75], ["S", "4d", 0.25, 0.25, 0.1221]], "relaxed_in": "r²SCAN+rVV10", "starting_structure": "a calculated one from the Materials Project"}, "ground_state": {"method": "r²SCAN+rVV10", "program": "our DFT code", "energy_above_hull_meV_per_atom": 26, "magnetic_order": "none"}, "notes_on_the_results": {"notes": ["The band edges are HSE06's, by our DFT code, 2.3 eV apart. Aligned by the mean electrostatic potential, HSE06's valence-band top lies 0.46 eV below r²SCAN+rVV10's, and its conduction-band bottom 0.25 eV above r²SCAN+rVV10's, whose gap is 1.56 eV with the supercell's settings. Unless it is said below, a deep level stays put while those edges move, so its depth changes by that edge's shift.", "The defect's levels aren't settled, since at a charge of −2 the whole cell rearranged. Started from the same rearrangement, the perfect supercell gains nothing that matters in PBEsol, so the rearrangement is the defect's own, and reaches too far for this cell.", "The study goes on without counting those runs of the defect, so none of the numbers below is settled. As the Fermi level rises through the gap, the defect's charge goes from +2 to 0. (+2/0) lies 1.01 eV above the valence-band top and 1.25 eV below the conduction-band bottom. It takes more than one electron at once (negative U), and there the charge +1 lies 0.66 eV higher.", "At a charge of +2, it has 5 S at 2.38 to 2.70 Å. At a charge of 0, it has 3 S at 2.30 to 2.68 Å and 1 Ge at 2.53 Å, and one S atom has moved 1.0 Å away from it.", "Formation energy, not settled: 2.25 eV with the Fermi level in mid-gap (0.23 eV at the valence-band top and 2.25 eV at the conduction-band bottom), under the conditions of growth that favour the defect most, with a chemical potential, counted from the element at 0 K, of 0.00 eV for Ge, in equilibrium with elemental Ge. Under the conditions that favour it least, it costs 1.12 eV more.", "At a charge of −1 and −2 at least one starting structure didn't settle, or rearranged the whole cell, and is left out.", "These further numbers aren't settled. Another state at a charge of −2 isn't counted, since the whole cell rearranged. If it is counted, then by r²SCAN+rVV10's own states, at +4, +3, +2, +1, 0, −1 and −2, (0/−2) lies 0.21 eV below the conduction-band bottom. At a charge of +1 the search for a trapped electron found one that is bound by 0.88 eV, but only 24% of it lies on its leading atom. The distortion that traps the electron costs 0.91 eV, so that its light would peak at 0.47 eV.", "The remaining notes are on the crystal's structure and ground state.", "The crystal lies 26 meV per atom above another structure of this formula, a measured one (COD 1528803) in space group I-42d, whose strongest bonds, judged by their lengths, form a three-dimensional network."], "on_the_method": {"known_error": "This sort of defect wasn't checked systematically, but donors' levels deeper than 0.1 eV were 0.4 eV from measured ones on average, and anion vacancies' 0.6 eV; formation energies were 0.5 eV off for Schottky and Frenkel pairs, nearly all in halides, and a like calculation of neutral oxygen vacancies was 0.8 eV off."}}, "run_times": {"this_property": ["Our DFT code, r²SCAN single point, 2 runs (6 atoms): 6 s (64 k-points) and 7 s (288 k-points) on 4 vCPUs (AMD EPYC).", "Our DFT code, r²SCAN single point with band energies, 2 runs (6 atoms, 64 k-points): 7 s (bands at 21 k-points) and 8 s (bands at 67 k-points) on 4 vCPUs (AMD EPYC).", "Our DFT code, HSE06 single point with band energies (6 atoms, 98 k-points, bands at 4 k-points): 30 s on 16 vCPUs (AMD EPYC).", "Our DFT code, r²SCAN single point with band energies (6 atoms, 144 k-points, bands at 4 k-points): 6 s on 4 vCPUs (AMD EPYC).", "Our DFT code, r²SCAN DFPT Γ-point phonons, permittivity and Born charges with their ground state (6 atoms, 128 k-points, 432-point k-mesh for the density and further k-points of its own for the field's response): 29 s on 16 vCPUs (AMD EPYC).", "pydefect, finite-size charge corrections, 36 runs: 2 to 8 s each on 4 vCPUs, summing to 1.8 min.", "Its runs, timed or not, include those on the perfect crystal, and any on an element, but not those behind its hull of competing phases."]}}